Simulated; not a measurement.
{"formula": "PbCl2", "space_group": "Pnma", "property": "an insulator's band gap by Slater's half-occupation idea, a semilocal stand-in for GW", "method": {"name": "the DFT-1/2 method, starting from the crystal as relaxed in r²SCAN+rVV10", "program": "VASP 6.6.1; Quantum ESPRESSO 7.5 for the free atoms' tabulated potentials", "run_in": "PBEsol-1/2", "in_general": "Ferreira, Marques and Teles's method (2008) adds to PBEsol the change in an atom's potential on losing half an electron, cut off to give the widest gap. It is self-consistent, without spin–orbit coupling. Against Tran and Blaha's measured gaps (2017), ours average 0.3 eV too wide for 32 semiconductors (at worst 1.0), and too narrow for five wide-gap oxides (0.5), seven wide-gap halides (1.0), and copper(I) oxide and halides (0.9). Quantum ESPRESSO's atomic code gives that change in the potential, and VASP the levels. Our own scripts trim the change, add it to the PAW data, choose the shells and radii, and find the band edges.", "caveats": ["Its base functional and its rule for d shells were kept here partly because the alternatives overshot measured gaps further, and this crystal may have been among those compared."]}, "values": {"band_gap_in_PBEsol-1/2_in_eV": 5.46, "excess_of_the_least_direct_gap_over_the_band_gap_in_PBEsol-1/2_in_eV": 0.17}, "structure": {"cell": {"a": 7.565, "b": 4.52, "c": 9.05}, "sites": [["Pb", "4c", 0.2382, 0.25, 0.0966], ["Cl", "4c", 0.0208, 0.25, 0.8382], ["Cl", "4c", 0.1422, 0.25, 0.4247]], "relaxed_in": "r²SCAN+rVV10", "starting_structure": "a measured one from the Crystallography Open Database"}, "notes_on_the_results": {"notes": ["Band gap in PBEsol-1/2, by VASP, on the structure that r²SCAN+rVV10 gave: 5.46 eV, indirect, from a point near k = (0, 0.45, 0) to a point near k = (0.39, 0.27, 0.02). The least direct gap is 5.64 eV, at a point near k = (0.33, 0.29, 0). Here k is in the reciprocal axes of the conventional cell.", "In plain PBEsol, the valence top's projection on the atoms' orbitals is 74% Cl p and 25% Pb s. Half an electron was taken from each of Cl 3p and Pb 6s.", "The radii were scanned on a coarser k-mesh, where plain PBEsol gives a gap of 3.71 eV. With Cl 3p's potential cut off at 1.53, 1.79 and 2.09 Å, the gap is 5.31, 5.47 and 5.26 eV, against 3.87 without it, so 1.77 Å was taken, at the peak of a curve through those. With Pb 6s's potential cut off at 0.96, 1.12 and 1.31 Å, the gap is 5.43, 5.47 and 5.42 eV, against 5.24 without it, so 1.11 Å was taken, at the peak of a curve through those.", "With the correction, the projection is 66% Cl p and 33% Pb s at the valence top, and 73% Pb p and 12% Cl s at the conduction bottom. Spin–orbit coupling, which is left out, would lower a bottom of Pb p and narrow the gap.", "Band gap in r²SCAN+rVV10 itself, by our DFT code in the ground state: 4.25 eV, indirect, from the zone-boundary point k = (0, 0.5, 0) to a point near k = (0.36, 0.26, 0.02)."]}, "run_times": {"this_calculation": ["VASP, PBEsol-1/2 ground state and band-edge search, with the coarser runs that choose the correction (12 atoms, 45 k-points): 7.0 min on 16 vCPUs (Intel Xeon)."]}}